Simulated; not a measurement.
{"material": "amorphous Sr₀.₈Al₀.₂O₁.₁ on GaN", "family": "amorphous insulators on GaN and silicon carbide", "design": {"channel": "GaN", "host": "Sr", "guest": "Al", "share": 0.2, "nitrogen": 0}, "what": "one periodic stack of amorphous Sr₀.₈Al₀.₂O₁.₁ and GaN(0001), with two interfaces", "formula": "Al10Ga120Sr40H18N120O64", "method": "Quenched from the melt with the learned potential PET-MAD, and partly relaxed in r²SCAN with the channel's inner planes held. The barriers use this stack's line-up, HSE06 edges for the channel, and dielectric-dependent PBE0 edges for the vibrating glass. The channel is two mirrored halves, whose backs are capped with hydrogen and face each other across a gap.", "check_against_measurements": {"summary": "Barriers for holes were compared with 18 photoemission values from three groups, mostly of simple oxides on GaN. A change of insulator within one group's values was 0.63 eV off, against 1.03 eV for predicting no change, but among the metal oxides alone it was hardly better than predicting no change. Barriers for electrons failed the same check (1.6 eV off, no better than no change), and oxynitrides, the interface's own dipole and the other properties are unchecked.", "properties": {"barrier for holes": {"bar": "missed, with an error in a change of 0.63 eV, where 0.5 was allowed and predicting no change gives 1.03", "least_change_taken_as_resolved": "0.65 eV"}}, "failed": {"barrier for electrons": "an error in a change of 1.63 eV, against a bar of 0.50 and 1.60 for predicting no change"}}, "known_limit": "Against 12 measured cases on GaN and SiC, ten of this method's conduction edges were within about 0.8 eV, as often high as low. MgO's was about 3 eV too low, and that of an oxide of Al and Ti 1.5 eV too high. So a change in the barrier for electrons between insulators was no better than predicting none.", "caveats": ["By our own rule, a cell is partly crystallised if its cations' strongest Bragg peak is over half a perfect crystal's. Glassy ones have 0.15 to 0.4 of it, and some lie between.", "The hybrid's gaps of these glasses can miss those of real films by about 2 eV either way. Silica's is 9.9 eV against a measured 8.9 (Afanas'ev and Stesmans, 2000), and MgO's barriers on GaN are 2.3 eV for holes and 0.1 for electrons, against a measured 1.2 and 2.8 (Supardan and colleagues, 2019)."], "quench_ps": 13.8, "partly_crystallised": false, "strongest_bragg_peak_of_the_cations": 0.181, "barriers_ev": {"electrons": 1.35, "holes": 0.467}, "r2scan_gap_at_one_k_point_ev": 1.842, "largest_force_left_ev_angstrom": 0.141, "structure_from_learned_potential": {"lattice_angstrom": [[9.567, 5.524, 0.0], [-9.567, 5.524, 0.0], [0.0, 0.0, 50.855]], "sites_fractional": [["Ga", 0.0095, 0.5019, 0.5549], ["Ga", 0.1685, 0.8308, 0.5515], ["Ga", 0.0016, 0.0005, 0.5536], ["Ga", 0.1669, 0.3323, 0.5426], ["Ga", 0.3373, 0.6753, 0.5537], ["Ga", 0.3355, 0.1626, 0.5521], ["Ga", 0.5016, 0.4982, 0.5552], ["Ga", 0.6729, 0.8411, 0.5539], ["Ga", 0.5046, 0.003, 0.5518], ["Ga", 0.6693, 0.336, 0.5532], ["Ga", 0.8364, 0.6655, 0.5444], ["Ga", 0.8347, 0.1672, 0.5498], ["N", 0.1688, 0.6655, 0.539], ["N", 0.3347, 0.9981, 0.5382], ["N", 0.1681, 0.1641, 0.5391], ["N", 0.3366, 0.5025, 0.5401], ["N", 0.5066, 0.8356, 0.5395], ["N", 0.4999, 0.3339, 0.5399], ["N", 0.6675, 0.6678, 0.5408], ["N", 0.8376, 0.9999, 0.5385], ["N", 0.669, 0.1706, 0.5388], ["N", 0.8413, 0.5006, 0.5392], ["N", 0.0024, 0.8359, 0.5391], ["N", 0.0012, 0.3356, 0.5378], ["Ga", 0.1668, 0.666, 0.5012], ["Ga", 0.334, 0.9996, 0.5006], ["Ga", 0.167, 0.1636, 0.5], ["Ga", 0.3368, 0.5037, 0.5006], ["Ga", 0.501, 0.8341, 0.5013], ["Ga", 0.5001, 0.3334, 0.5016], ["Ga", 0.6646, 0.6672, 0.5008], ["Ga", 0.8335, 0.9993, 0.5008], ["Ga", 0.6659, 0.1668, 0.5008], ["Ga", 0.8344, 0.4974, 0.5004], ["Ga", 0.0026, 0.8357, 0.5001], ["Ga", 0.9978, 0.334, 0.4995], ["N", 0.0, 0.5, 0.4881], ["N", 0.1667, 0.8333, 0.4881], ["N", 0.0, 0.0, 0.4881], ["N", 0.1667, 0.3333, 0.4881], ["N", 0.3333, 0.6667, 0.4881], ["N", 0.3333, 0.1667, 0.4881], ["N", 0.5, 0.5, 0.4881], ["N", 0.6667, 0.8333, 0.4881], ["N", 0.5, 0.0, 0.4881], ["N", 0.6667, 0.3333, 0.4881], ["N", 0.8333, 0.6667, 0.4881], ["N", 0.8333, 0.1667, 0.4881], ["Ga", 0.0, 0.5, 0.4496], ["Ga", 0.1667, 0.8333, 0.4496], ["Ga", 0.0, 0.0, 0.4496], ["Ga", 0.1667, 0.3333, 0.4496], ["Ga", 0.3333, 0.6667, 0.4496], ["Ga", 0.3333, 0.1667, 0.4496], ["Ga", 0.5, 0.5, 0.4496], ["Ga", 0.6667, 0.8333, 0.4496], ["Ga", 0.5, 0.0, 0.4496], ["Ga", 0.6667, 0.3333, 0.4496], ["Ga", 0.8333, 0.6667, 0.4496], ["Ga", 0.8333, 0.1667, 0.4496], ["N", 0.1667, 0.6667, 0.437], ["N", 0.3333, 1.0, 0.437], ["N", 0.1667, 0.1667, 0.437], ["N", 0.3333, 0.5, 0.437], ["N", 0.5, 0.8333, 0.437], ["N", 0.5, 0.3333, 0.437], ["N", 0.6667, 0.6667, 0.437], ["N", 0.8333, 1.0, 0.437], ["N", 0.6667, 0.1667, 0.437], ["N", 0.8333, 0.5, 0.437], ["N", 0.0, 0.8333, 0.437], ["N", 1.0, 0.3333, 0.437], ["Ga", 0.1667, 0.6667, 0.3985], ["Ga", 0.3333, 1.0, 0.3985], ["Ga", 0.1667, 0.1667, 0.3985], ["Ga", 0.3333, 0.5, 0.3985], ["Ga", 0.5, 0.8333, 0.3985], ["Ga", 0.5, 0.3333, 0.3985], ["Ga", 0.6667, 0.6667, 0.3985], ["Ga", 0.8333, 1.0, 0.3985], ["Ga", 0.6667, 0.1667, 0.3985], ["Ga", 0.8333, 0.5, 0.3985], ["Ga", 0.0, 0.8333, 0.3985], ["Ga", 1.0, 0.3333, 0.3985], ["N", 0.0, 0.5, 0.3859], ["N", 0.1667, 0.8333, 0.3859], ["N", 0.0, 0.0, 0.3859], ["N", 0.1667, 0.3333, 0.3859], ["N", 0.3333, 0.6667, 0.3859], ["N", 0.3333, 0.1667, 0.3859], ["N", 0.5, 0.5, 0.3859], ["N", 0.6667, 0.8333, 0.3859], ["N", 0.5, 0.0, 0.3859], ["N", 0.6667, 0.3333, 0.3859], ["N", 0.8333, 0.6667, 0.3859], ["N", 0.8333, 0.1667, 0.3859], ["Ga", 0.0, 0.5, 0.3474], ["Ga", 0.1667, 0.8333, 0.3474], ["Ga", 0.0, 0.0, 0.3474], ["Ga", 0.1667, 0.3333, 0.3474], ["Ga", 0.3333, 0.6667, 0.3474], ["Ga", 0.3333, 0.1667, 0.3474], ["Ga", 0.5, 0.5, 0.3474], ["Ga", 0.6667, 0.8333, 0.3474], ["Ga", 0.5, 0.0, 0.3474], ["Ga", 0.6667, 0.3333, 0.3474], ["Ga", 0.8333, 0.6667, 0.3474], ["Ga", 0.8333, 0.1667, 0.3474], ["N", 0.1667, 0.6667, 0.3349], ["N", 0.3333, 1.0, 0.3349], ["N", 0.1667, 0.1667, 0.3349], ["N", 0.3333, 0.5, 0.3349], ["N", 0.5, 0.8333, 0.3349], ["N", 0.5, 0.3333, 0.3349], ["N", 0.6667, 0.6667, 0.3349], ["N", 0.8333, 1.0, 0.3349], ["N", 0.6667, 0.1667, 0.3349], ["N", 0.8333, 0.5, 0.3349], ["N", 0.0, 0.8333, 0.3349], ["N", 1.0, 0.3333, 0.3349], ["H", 0.3333, 1.0, 0.3148], ["H", 0.1667, 0.1667, 0.3148], ["H", 0.3333, 0.5, 0.3148], ["H", 0.5, 0.8333, 0.3148], ["H", 0.6667, 0.6667, 0.3148], ["H", 0.6667, 0.1667, 0.3148], ["H", 0.8333, 0.5, 0.3148], ["H", 0.0, 0.8333, 0.3148], ["H", 1.0, 0.3333, 0.3148], ["Ga", 0.0031, 0.5018, 0.0008], ["Ga", 0.1648, 0.829, 0.0008], ["Ga", 0.9968, 0.9948, 0.9986], ["Ga", 0.1625, 0.3285, 0.9998], ["Ga", 0.3313, 0.661, 0.9978], ["Ga", 0.3342, 0.1698, 0.0111], ["Ga", 0.4937, 0.4963, 0.9998], ["Ga", 0.6649, 0.8353, 0.9956], ["Ga", 0.4978, 0.0106, 0.9969], ["Ga", 0.6685, 0.336, 0.9995], ["Ga", 0.8387, 0.6677, 0.0001], ["Ga", 0.8321, 0.1709, 0.0006], ["N", 0.1698, 0.6657, 0.0127], ["N", 0.3298, 0.9986, 0.0135], ["N", 0.1627, 0.1633, 0.0137], ["N", 0.3305, 0.4973, 0.0131], ["N", 0.4973, 0.8368, 0.0094], ["N", 0.5038, 0.3363, 0.0135], ["N", 0.6658, 0.6667, 0.0103], ["N", 0.8309, 0.0001, 0.0112], ["N", 0.6634, 0.1679, 0.0127], ["N", 0.8348, 0.5002, 0.0133], ["N", 0.0009, 0.8335, 0.0135], ["N", 0.0008, 0.3347, 0.0132], ["Ga", 0.1676, 0.6658, 0.051], ["Ga", 0.3333, 0.9962, 0.0522], ["Ga", 0.1624, 0.1661, 0.0522], ["Ga", 0.3328, 0.5002, 0.0509], ["Ga", 0.5, 0.8337, 0.0491], ["Ga", 0.5045, 0.3375, 0.0524], ["Ga", 0.6672, 0.668, 0.0498], ["Ga", 0.8322, 0.9993, 0.05], ["Ga", 0.6659, 0.1664, 0.0507], ["Ga", 0.8341, 0.5004, 0.0511], ["Ga", 0.0001, 0.8336, 0.0512], ["Ga", 0.0, 0.3337, 0.0512], ["N", 0.0, 0.5, 0.0637], ["N", 0.1667, 0.8333, 0.0637], ["N", 0.0, 0.0, 0.0637], ["N", 0.1667, 0.3333, 0.0637], ["N", 0.3333, 0.6667, 0.0637], ["N", 0.3333, 0.1667, 0.0637], ["N", 0.5, 0.5, 0.0637], ["N", 0.6667, 0.8333, 0.0637], ["N", 0.5, 0.0, 0.0637], ["N", 0.6667, 0.3333, 0.0637], ["N", 0.8333, 0.6667, 0.0637], ["N", 0.8333, 0.1667, 0.0637], ["Ga", 0.0, 0.5, 0.1021], ["Ga", 0.1667, 0.8333, 0.1021], ["Ga", 0.0, 0.0, 0.1021], ["Ga", 0.1667, 0.3333, 0.1021], ["Ga", 0.3333, 0.6667, 0.1021], ["Ga", 0.3333, 0.1667, 0.1021], ["Ga", 0.5, 0.5, 0.1021], ["Ga", 0.6667, 0.8333, 0.1021], ["Ga", 0.5, 0.0, 0.1021], ["Ga", 0.6667, 0.3333, 0.1021], ["Ga", 0.8333, 0.6667, 0.1021], ["Ga", 0.8333, 0.1667, 0.1021], ["N", 0.1667, 0.6667, 0.1147], ["N", 0.3333, 1.0, 0.1147], ["N", 0.1667, 0.1667, 0.1147], ["N", 0.3333, 0.5, 0.1147], ["N", 0.5, 0.8333, 0.1147], ["N", 0.5, 0.3333, 0.1147], ["N", 0.6667, 0.6667, 0.1147], ["N", 0.8333, 1.0, 0.1147], ["N", 0.6667, 0.1667, 0.1147], ["N", 0.8333, 0.5, 0.1147], ["N", 0.0, 0.8333, 0.1147], ["N", 1.0, 0.3333, 0.1147], ["Ga", 0.1667, 0.6667, 0.1532], ["Ga", 0.3333, 1.0, 0.1532], ["Ga", 0.1667, 0.1667, 0.1532], ["Ga", 0.3333, 0.5, 0.1532], ["Ga", 0.5, 0.8333, 0.1532], ["Ga", 0.5, 0.3333, 0.1532], ["Ga", 0.6667, 0.6667, 0.1532], ["Ga", 0.8333, 1.0, 0.1532], ["Ga", 0.6667, 0.1667, 0.1532], ["Ga", 0.8333, 0.5, 0.1532], ["Ga", 0.0, 0.8333, 0.1532], ["Ga", 1.0, 0.3333, 0.1532], ["N", 0.0, 0.5, 0.1658], ["N", 0.1667, 0.8333, 0.1658], ["N", 0.0, 0.0, 0.1658], ["N", 0.1667, 0.3333, 0.1658], ["N", 0.3333, 0.6667, 0.1658], ["N", 0.3333, 0.1667, 0.1658], ["N", 0.5, 0.5, 0.1658], ["N", 0.6667, 0.8333, 0.1658], ["N", 0.5, 0.0, 0.1658], ["N", 0.6667, 0.3333, 0.1658], ["N", 0.8333, 0.6667, 0.1658], ["N", 0.8333, 0.1667, 0.1658], ["Ga", 0.0, 0.5, 0.2043], ["Ga", 0.1667, 0.8333, 0.2043], ["Ga", 0.0, 0.0, 0.2043], ["Ga", 0.1667, 0.3333, 0.2043], ["Ga", 0.3333, 0.6667, 0.2043], ["Ga", 0.3333, 0.1667, 0.2043], ["Ga", 0.5, 0.5, 0.2043], ["Ga", 0.6667, 0.8333, 0.2043], ["Ga", 0.5, 0.0, 0.2043], ["Ga", 0.6667, 0.3333, 0.2043], ["Ga", 0.8333, 0.6667, 0.2043], ["Ga", 0.8333, 0.1667, 0.2043], ["N", 0.1667, 0.6667, 0.2169], ["N", 0.3333, 1.0, 0.2169], ["N", 0.1667, 0.1667, 0.2169], ["N", 0.3333, 0.5, 0.2169], ["N", 0.5, 0.8333, 0.2169], ["N", 0.5, 0.3333, 0.2169], ["N", 0.6667, 0.6667, 0.2169], ["N", 0.8333, 1.0, 0.2169], ["N", 0.6667, 0.1667, 0.2169], ["N", 0.8333, 0.5, 0.2169], ["N", 0.0, 0.8333, 0.2169], ["N", 1.0, 0.3333, 0.2169], ["H", 0.3333, 1.0, 0.2369], ["H", 0.1667, 0.1667, 0.2369], ["H", 0.3333, 0.5, 0.2369], ["H", 0.5, 0.8333, 0.2369], ["H", 0.6667, 0.6667, 0.2369], ["H", 0.6667, 0.1667, 0.2369], ["H", 0.8333, 0.5, 0.2369], ["H", 0.0, 0.8333, 0.2369], ["H", 1.0, 0.3333, 0.2369], ["O", 0.9959, 0.5129, 0.9632], ["Sr", 0.6145, 0.1049, 0.7468], ["Sr", 0.3989, 0.591, 0.7575], ["O", 0.8389, 0.2097, 0.9653], ["Sr", 0.1337, 0.5257, 0.9054], ["O", 0.9661, 0.689, 0.7422], ["Al", 0.0189, 0.68, 0.9505], ["O", 0.4907, 0.435, 0.7016], ["O", 0.8478, 0.1644, 0.585], ["O", 0.5614, 0.8484, 0.7667], ["O", 0.2972, 0.4473, 0.9172], ["O", 0.9359, 0.4605, 0.6544], ["O", 0.0888, 0.9782, 0.8646], ["Al", 0.3282, 0.9786, 0.5984], ["Sr", 0.19, 0.9942, 0.8236], ["O", 0.4364, 0.9845, 0.8376], ["O", 0.49, 0.0026, 0.5874], ["O", 0.6067, 0.2082, 0.7886], ["Al", 0.3113, 0.4612, 0.9513], ["O", 0.2511, 0.4087, 0.8561], ["O", 0.3118, 0.1032, 0.9109], ["Sr", 0.08, 0.3486, 0.7726], ["O", 0.4011, 0.3095, 0.821], ["Al", 0.2739, 0.3636, 0.8237], ["O", 0.0692, 0.0635, 0.6804], ["O", 0.2556, 0.3175, 0.7507], ["O", 0.2781, 0.2925, 0.6383], ["O", 0.993, 0.0033, 0.5895], ["Sr", 0.1299, 0.0276, 0.6331], ["Sr", 0.4363, 0.2875, 0.7693], ["O", 0.9434, 0.7313, 0.6445], ["O", 0.9517, 0.9278, 0.8042], ["Sr", 0.2938, 0.675, 0.8383], ["O", 0.7404, 0.2543, 0.8687], ["O", 0.4405, 0.1512, 0.7278], ["O", 0.1285, 0.7522, 0.817], ["O", 0.6739, 0.4629, 0.6454], ["Sr", 0.852, 0.8564, 0.8485], ["O", 0.9713, 0.4648, 0.8056], ["Al", 0.8413, 0.358, 0.9531], ["O", 0.0304, 0.6813, 0.9163], ["O", 0.8023, 0.8396, 0.7149], ["Al", 0.8017, 0.2131, 0.8977], ["O", 0.4968, 0.5021, 0.5909], ["Sr", 0.4611, 0.5657, 0.8829], ["O", 0.172, 0.5659, 0.7473], ["Sr", 0.5022, 0.8335, 0.6191], ["O", 0.0474, 0.5584, 0.8587], ["O", 0.6905, 0.3609, 0.9636], ["Sr", 0.7348, 0.6762, 0.6138], ["Sr", 0.1347, 0.6706, 0.6249], ["Sr", 0.5539, 0.2398, 0.9242], ["Sr", 0.276, 0.2205, 0.7111], ["Sr", 0.4618, 0.5288, 0.6614], ["O", 0.6654, 0.8382, 0.9592], ["Sr", 0.9708, 0.3078, 0.8459], ["O", 0.8253, 0.0559, 0.8331], ["Sr", 0.7941, 0.4466, 0.7752], ["O", 0.3426, 0.6788, 0.5889], ["Sr", 0.6205, 0.9944, 0.8046], ["O", 0.1701, 0.818, 0.9646], ["O", 0.463, 0.4622, 0.9641], ["O", 0.3597, 0.7515, 0.8904], ["Sr", 0.6695, 0.6212, 0.9422], ["Sr", 0.9887, 0.512, 0.7142], ["O", 0.2602, 0.5497, 0.6446], ["O", 0.8943, 0.094, 0.6336], ["Sr", 0.4687, 0.8552, 0.9388], ["Sr", 0.4868, 0.3067, 0.6158], ["O", 0.0284, 0.4851, 0.5898], ["Sr", 0.0029, 0.8314, 0.7004], ["Al", 0.9406, 0.08, 0.8067], ["Sr", 0.2451, 0.0604, 0.9544], ["O", 0.3307, 0.5162, 0.8042], ["O", 0.1711, 0.8345, 0.587], ["Sr", 0.5702, 0.2379, 0.8352], ["O", 0.8718, 0.675, 0.9645], ["O", 0.684, 0.3668, 0.5878], ["Al", 0.8477, 0.5587, 0.6581], ["O", 0.7047, 0.8685, 0.5901], ["O", 0.5855, 0.7441, 0.8474], ["Sr", 0.8704, 0.053, 0.9394], ["O", 0.3259, 0.6244, 0.9619], ["O", 0.3182, 0.1278, 0.5876], ["O", 0.6682, 0.0547, 0.9109], ["O", 0.8669, 0.1072, 0.7781], ["Sr", 0.8002, 0.8771, 0.7612], ["O", 0.4707, 0.0453, 0.9628], ["O", 0.9624, 0.2182, 0.8943], ["Sr", 0.7008, 0.5995, 0.7251], ["Sr", 0.1513, 0.7354, 0.7696], ["Sr", 0.576, 0.9418, 0.8689], ["Sr", 0.2555, 0.4492, 0.6037], ["Sr", 0.8312, 0.5201, 0.8839], ["O", 0.619, 0.5399, 0.7705], ["Sr", 0.0874, 0.2978, 0.6585], ["O", 0.1055, 0.2291, 0.8136], ["O", 0.168, 0.3136, 0.9645], ["Sr", 0.182, 0.2088, 0.8892], ["Sr", 0.5909, 0.5774, 0.8157], ["Sr", 0.6183, 0.3167, 0.6945], ["Sr", 0.8276, 0.3203, 0.6143], ["Al", 0.9837, 0.5938, 0.8284], ["O", 0.6332, 0.7546, 0.6458], ["O", 0.6251, 0.5031, 0.9008], ["O", 0.7759, 0.3354, 0.7316], ["O", 0.8167, 0.582, 0.8339], ["Al", 0.858, 0.0313, 0.601], ["O", 0.0141, 0.9969, 0.9634], ["O", 0.3177, 0.9572, 0.6323], ["Sr", 0.8053, 0.9328, 0.6719], ["O", 0.8366, 0.5758, 0.692], ["O", 0.8321, 0.3549, 0.9187], ["Sr", 0.2063, 0.8778, 0.8888]]}, "structure_after_r2scan": {"lattice_angstrom": [[9.567, 5.524, 0.0], [-9.567, 5.524, 0.0], [0.0, 0.0, 50.855]], "sites_fractional": [["Ga", 0.0102, 0.5008, 0.5543], ["Ga", 0.1697, 0.8324, 0.5513], ["Ga", 0.0025, 0.0032, 0.5536], ["Ga", 0.1664, 0.3324, 0.5429], ["Ga", 0.3375, 0.6752, 0.5543], ["Ga", 0.3355, 0.1642, 0.5516], ["Ga", 0.4985, 0.4955, 0.5552], ["Ga", 0.6738, 0.84, 0.5537], ["Ga", 0.5035, 0.0033, 0.5522], ["Ga", 0.6674, 0.3371, 0.5538], ["Ga", 0.8367, 0.6656, 0.5449], ["Ga", 0.8325, 0.1665, 0.551], ["N", 0.1696, 0.6664, 0.5391], ["N", 0.3352, 0.999, 0.538], ["N", 0.1683, 0.1651, 0.5387], ["N", 0.3357, 0.5031, 0.5401], ["N", 0.5068, 0.8363, 0.5399], ["N", 0.5001, 0.3344, 0.5395], ["N", 0.6667, 0.6662, 0.5409], ["N", 0.8373, 0.0012, 0.5387], ["N", 0.6682, 0.1714, 0.5393], ["N", 0.8411, 0.5003, 0.5395], ["N", 0.0023, 0.8369, 0.5394], ["N", 0.9991, 0.3328, 0.5381], ["Ga", 0.1671, 0.6663, 0.5013], ["Ga", 0.3344, 0.9998, 0.5006], ["Ga", 0.167, 0.1639, 0.5], ["Ga", 0.3367, 0.5038, 0.5008], ["Ga", 0.5009, 0.8343, 0.5016], ["Ga", 0.5003, 0.3336, 0.5015], ["Ga", 0.6645, 0.6669, 0.501], ["Ga", 0.8335, 0.9998, 0.501], ["Ga", 0.6658, 0.167, 0.5012], ["Ga", 0.8342, 0.4973, 0.5007], ["Ga", 0.0025, 0.8359, 0.5004], ["Ga", 0.9973, 0.3334, 0.4998], ["N", 0.0, 0.5, 0.4881], ["N", 0.1667, 0.8333, 0.4881], ["N", 0.0, 0.0, 0.4881], ["N", 0.1667, 0.3333, 0.4881], ["N", 0.3333, 0.6667, 0.4881], ["N", 0.3333, 0.1667, 0.4881], ["N", 0.5, 0.5, 0.4881], ["N", 0.6667, 0.8333, 0.4881], ["N", 0.5, 0.0, 0.4881], ["N", 0.6667, 0.3333, 0.4881], ["N", 0.8333, 0.6667, 0.4881], ["N", 0.8333, 0.1667, 0.4881], ["Ga", 0.0, 0.5, 0.4496], ["Ga", 0.1667, 0.8333, 0.4496], ["Ga", 0.0, 0.0, 0.4496], ["Ga", 0.1667, 0.3333, 0.4496], ["Ga", 0.3333, 0.6667, 0.4496], ["Ga", 0.3333, 0.1667, 0.4496], ["Ga", 0.5, 0.5, 0.4496], ["Ga", 0.6667, 0.8333, 0.4496], ["Ga", 0.5, 0.0, 0.4496], ["Ga", 0.6667, 0.3333, 0.4496], ["Ga", 0.8333, 0.6667, 0.4496], ["Ga", 0.8333, 0.1667, 0.4496], ["N", 0.1667, 0.6667, 0.437], ["N", 0.3333, 1.0, 0.437], ["N", 0.1667, 0.1667, 0.437], ["N", 0.3333, 0.5, 0.437], ["N", 0.5, 0.8333, 0.437], ["N", 0.5, 0.3333, 0.437], ["N", 0.6667, 0.6667, 0.437], ["N", 0.8333, 1.0, 0.437], ["N", 0.6667, 0.1667, 0.437], ["N", 0.8333, 0.5, 0.437], ["N", 0.0, 0.8333, 0.437], ["N", 1.0, 0.3333, 0.437], ["Ga", 0.1667, 0.6667, 0.3985], ["Ga", 0.3333, 1.0, 0.3985], ["Ga", 0.1667, 0.1667, 0.3985], ["Ga", 0.3333, 0.5, 0.3985], ["Ga", 0.5, 0.8333, 0.3985], ["Ga", 0.5, 0.3333, 0.3985], ["Ga", 0.6667, 0.6667, 0.3985], ["Ga", 0.8333, 1.0, 0.3985], ["Ga", 0.6667, 0.1667, 0.3985], ["Ga", 0.8333, 0.5, 0.3985], ["Ga", 0.0, 0.8333, 0.3985], ["Ga", 1.0, 0.3333, 0.3985], ["N", 0.0, 0.5, 0.3859], ["N", 0.1667, 0.8333, 0.3859], ["N", 0.0, 0.0, 0.3859], ["N", 0.1667, 0.3333, 0.3859], ["N", 0.3333, 0.6667, 0.3859], ["N", 0.3333, 0.1667, 0.3859], ["N", 0.5, 0.5, 0.3859], ["N", 0.6667, 0.8333, 0.3859], ["N", 0.5, 0.0, 0.3859], ["N", 0.6667, 0.3333, 0.3859], ["N", 0.8333, 0.6667, 0.3859], ["N", 0.8333, 0.1667, 0.3859], ["Ga", 0.0, 0.5, 0.3474], ["Ga", 0.1667, 0.8333, 0.3474], ["Ga", 0.0, 0.0, 0.3474], ["Ga", 0.1667, 0.3333, 0.3474], ["Ga", 0.3333, 0.6667, 0.3474], ["Ga", 0.3333, 0.1667, 0.3474], ["Ga", 0.5, 0.5, 0.3474], ["Ga", 0.6667, 0.8333, 0.3474], ["Ga", 0.5, 0.0, 0.3474], ["Ga", 0.6667, 0.3333, 0.3474], ["Ga", 0.8333, 0.6667, 0.3474], ["Ga", 0.8333, 0.1667, 0.3474], ["N", 0.1667, 0.6667, 0.3349], ["N", 0.3333, 1.0, 0.3349], ["N", 0.1667, 0.1667, 0.3349], ["N", 0.3333, 0.5, 0.3349], ["N", 0.5, 0.8333, 0.3349], ["N", 0.5, 0.3333, 0.3349], ["N", 0.6667, 0.6667, 0.3349], ["N", 0.8333, 1.0, 0.3349], ["N", 0.6667, 0.1667, 0.3349], ["N", 0.8333, 0.5, 0.3349], ["N", 0.0, 0.8333, 0.3349], ["N", 1.0, 0.3333, 0.3349], ["H", 0.3333, 1.0, 0.3148], ["H", 0.1667, 0.1667, 0.3148], ["H", 0.3333, 0.5, 0.3148], ["H", 0.5, 0.8333, 0.3148], ["H", 0.6667, 0.6667, 0.3148], ["H", 0.6667, 0.1667, 0.3148], ["H", 0.8333, 0.5, 0.3148], ["H", 0.0, 0.8333, 0.3148], ["H", 1.0, 0.3333, 0.3148], ["Ga", 0.0001, 0.4993, 0.9999], ["Ga", 0.1623, 0.8255, 0.0008], ["Ga", 0.9978, 0.9955, 0.9984], ["Ga", 0.162, 0.3298, 0.9998], ["Ga", 0.3324, 0.6616, 0.9973], ["Ga", 0.3315, 0.1672, 0.0098], ["Ga", 0.4937, 0.4952, 0.9989], ["Ga", 0.6655, 0.8398, 0.9966], ["Ga", 0.495, 0.008, 0.9974], ["Ga", 0.6652, 0.3344, 0.0006], ["Ga", 0.8371, 0.6663, 0.9996], ["Ga", 0.8297, 0.171, 0.0008], ["N", 0.1681, 0.6622, 0.0124], ["N", 0.3262, 0.9962, 0.0136], ["N", 0.1621, 0.1643, 0.0135], ["N", 0.3317, 0.4977, 0.0127], ["N", 0.4962, 0.8362, 0.0101], ["N", 0.5, 0.335, 0.0135], ["N", 0.6649, 0.6669, 0.0099], ["N", 0.8328, 0.0024, 0.0114], ["N", 0.6609, 0.1663, 0.0131], ["N", 0.8341, 0.4999, 0.0133], ["N", 0.9993, 0.8323, 0.0133], ["N", 0.9995, 0.3346, 0.0131], ["Ga", 0.1673, 0.6651, 0.0507], ["Ga", 0.3329, 0.9965, 0.052], ["Ga", 0.1627, 0.1663, 0.0519], ["Ga", 0.3331, 0.5004, 0.0506], ["Ga", 0.4995, 0.8335, 0.0493], ["Ga", 0.5032, 0.3368, 0.0522], ["Ga", 0.6668, 0.6677, 0.0495], ["Ga", 0.8327, 0.9998, 0.0501], ["Ga", 0.6656, 0.166, 0.0509], ["Ga", 0.8344, 0.5007, 0.051], ["Ga", 0.9998, 0.8334, 0.0509], ["Ga", 0.9999, 0.334, 0.051], ["N", 0.0, 0.5, 0.0637], ["N", 0.1667, 0.8333, 0.0637], ["N", 0.0, 0.0, 0.0637], ["N", 0.1667, 0.3333, 0.0637], ["N", 0.3333, 0.6667, 0.0637], ["N", 0.3333, 0.1667, 0.0637], ["N", 0.5, 0.5, 0.0637], ["N", 0.6667, 0.8333, 0.0637], ["N", 0.5, 0.0, 0.0637], ["N", 0.6667, 0.3333, 0.0637], ["N", 0.8333, 0.6667, 0.0637], ["N", 0.8333, 0.1667, 0.0637], ["Ga", 0.0, 0.5, 0.1021], ["Ga", 0.1667, 0.8333, 0.1021], ["Ga", 0.0, 0.0, 0.1021], ["Ga", 0.1667, 0.3333, 0.1021], ["Ga", 0.3333, 0.6667, 0.1021], ["Ga", 0.3333, 0.1667, 0.1021], ["Ga", 0.5, 0.5, 0.1021], ["Ga", 0.6667, 0.8333, 0.1021], ["Ga", 0.5, 0.0, 0.1021], ["Ga", 0.6667, 0.3333, 0.1021], ["Ga", 0.8333, 0.6667, 0.1021], ["Ga", 0.8333, 0.1667, 0.1021], ["N", 0.1667, 0.6667, 0.1147], ["N", 0.3333, 1.0, 0.1147], ["N", 0.1667, 0.1667, 0.1147], ["N", 0.3333, 0.5, 0.1147], ["N", 0.5, 0.8333, 0.1147], ["N", 0.5, 0.3333, 0.1147], ["N", 0.6667, 0.6667, 0.1147], ["N", 0.8333, 1.0, 0.1147], ["N", 0.6667, 0.1667, 0.1147], ["N", 0.8333, 0.5, 0.1147], ["N", 0.0, 0.8333, 0.1147], ["N", 1.0, 0.3333, 0.1147], ["Ga", 0.1667, 0.6667, 0.1532], ["Ga", 0.3333, 1.0, 0.1532], ["Ga", 0.1667, 0.1667, 0.1532], ["Ga", 0.3333, 0.5, 0.1532], ["Ga", 0.5, 0.8333, 0.1532], ["Ga", 0.5, 0.3333, 0.1532], ["Ga", 0.6667, 0.6667, 0.1532], ["Ga", 0.8333, 1.0, 0.1532], ["Ga", 0.6667, 0.1667, 0.1532], ["Ga", 0.8333, 0.5, 0.1532], ["Ga", 0.0, 0.8333, 0.1532], ["Ga", 1.0, 0.3333, 0.1532], ["N", 0.0, 0.5, 0.1658], ["N", 0.1667, 0.8333, 0.1658], ["N", 0.0, 0.0, 0.1658], ["N", 0.1667, 0.3333, 0.1658], ["N", 0.3333, 0.6667, 0.1658], ["N", 0.3333, 0.1667, 0.1658], ["N", 0.5, 0.5, 0.1658], ["N", 0.6667, 0.8333, 0.1658], ["N", 0.5, 0.0, 0.1658], ["N", 0.6667, 0.3333, 0.1658], ["N", 0.8333, 0.6667, 0.1658], ["N", 0.8333, 0.1667, 0.1658], ["Ga", 0.0, 0.5, 0.2043], ["Ga", 0.1667, 0.8333, 0.2043], ["Ga", 0.0, 0.0, 0.2043], ["Ga", 0.1667, 0.3333, 0.2043], ["Ga", 0.3333, 0.6667, 0.2043], ["Ga", 0.3333, 0.1667, 0.2043], ["Ga", 0.5, 0.5, 0.2043], ["Ga", 0.6667, 0.8333, 0.2043], ["Ga", 0.5, 0.0, 0.2043], ["Ga", 0.6667, 0.3333, 0.2043], ["Ga", 0.8333, 0.6667, 0.2043], ["Ga", 0.8333, 0.1667, 0.2043], ["N", 0.1667, 0.6667, 0.2169], ["N", 0.3333, 1.0, 0.2169], ["N", 0.1667, 0.1667, 0.2169], ["N", 0.3333, 0.5, 0.2169], ["N", 0.5, 0.8333, 0.2169], ["N", 0.5, 0.3333, 0.2169], ["N", 0.6667, 0.6667, 0.2169], ["N", 0.8333, 1.0, 0.2169], ["N", 0.6667, 0.1667, 0.2169], ["N", 0.8333, 0.5, 0.2169], ["N", 0.0, 0.8333, 0.2169], ["N", 1.0, 0.3333, 0.2169], ["H", 0.3333, 1.0, 0.2369], ["H", 0.1667, 0.1667, 0.2369], ["H", 0.3333, 0.5, 0.2369], ["H", 0.5, 0.8333, 0.2369], ["H", 0.6667, 0.6667, 0.2369], ["H", 0.6667, 0.1667, 0.2369], ["H", 0.8333, 0.5, 0.2369], ["H", 0.0, 0.8333, 0.2369], ["H", 1.0, 0.3333, 0.2369], ["O", 0.9818, 0.5043, 0.9623], ["Sr", 0.5764, 0.0911, 0.7472], ["Sr", 0.3786, 0.574, 0.755], ["O", 0.8298, 0.2102, 0.9658], ["Sr", 0.1313, 0.5242, 0.9044], ["O", 0.9389, 0.6572, 0.7457], ["Al", 0.0106, 0.6723, 0.9496], ["O", 0.4654, 0.4237, 0.7037], ["O", 0.8343, 0.1601, 0.5866], ["O", 0.5261, 0.8413, 0.7661], ["O", 0.2962, 0.4417, 0.9167], ["O", 0.8828, 0.3944, 0.6635], ["O", 0.0765, 0.9765, 0.8629], ["Al", 0.3271, 0.9876, 0.5985], ["Sr", 0.1669, 0.9971, 0.8205], ["O", 0.4205, 0.9744, 0.8401], ["O", 0.4866, 0.0035, 0.5879], ["O", 0.5783, 0.1975, 0.7893], ["Al", 0.3126, 0.4637, 0.9506], ["O", 0.2407, 0.41, 0.8553], ["O", 0.3137, 0.1131, 0.9078], ["Sr", 0.0576, 0.3326, 0.7724], ["O", 0.3746, 0.2967, 0.8202], ["Al", 0.2514, 0.3562, 0.8229], ["O", 0.053, 0.0438, 0.6815], ["O", 0.2295, 0.2982, 0.7521], ["O", 0.2677, 0.2939, 0.6396], ["O", 0.9991, 0.0194, 0.5893], ["Sr", 0.1281, 0.0461, 0.6349], ["Sr", 0.4172, 0.2794, 0.7686], ["O", 0.9064, 0.6287, 0.6314], ["O", 0.9258, 0.921, 0.8037], ["Sr", 0.2868, 0.6757, 0.838], ["O", 0.725, 0.2501, 0.8684], ["O", 0.3929, 0.1219, 0.7277], ["O", 0.1213, 0.7607, 0.8179], ["O", 0.6428, 0.4314, 0.6522], ["Sr", 0.8364, 0.8364, 0.8472], ["O", 0.9649, 0.4812, 0.8033], ["Al", 0.8204, 0.351, 0.9529], ["O", 0.0294, 0.6818, 0.9155], ["O", 0.7909, 0.8289, 0.7182], ["Al", 0.7873, 0.2139, 0.8978], ["O", 0.4849, 0.4917, 0.5908], ["Sr", 0.452, 0.5738, 0.8821], ["O", 0.1461, 0.535, 0.7438], ["Sr", 0.5137, 0.8386, 0.6181], ["O", 0.0369, 0.5593, 0.8579], ["O", 0.6762, 0.3576, 0.9651], ["Sr", 0.7142, 0.6488, 0.6137], ["Sr", 0.1369, 0.674, 0.6221], ["Sr", 0.5337, 0.3071, 0.9255], ["Sr", 0.2458, 0.2122, 0.7115], ["Sr", 0.4352, 0.5185, 0.6634], ["O", 0.6719, 0.857, 0.9605], ["Sr", 0.9533, 0.3084, 0.8459], ["O", 0.8017, 0.0473, 0.8346], ["Sr", 0.7714, 0.4461, 0.7754], ["O", 0.3437, 0.679, 0.5896], ["Sr", 0.596, 0.9867, 0.8046], ["O", 0.1609, 0.8045, 0.9648], ["O", 0.4679, 0.4645, 0.9625], ["O", 0.3589, 0.7462, 0.8894], ["Sr", 0.6758, 0.6568, 0.9425], ["Sr", 0.9559, 0.491, 0.7136], ["O", 0.2263, 0.5326, 0.6453], ["O", 0.8823, 0.0735, 0.6347], ["Sr", 0.4782, 0.8678, 0.9374], ["Sr", 0.4757, 0.2973, 0.6177], ["O", 0.0334, 0.4787, 0.5889], ["Sr", 0.0092, 0.8413, 0.7108], ["Al", 0.9132, 0.0716, 0.8077], ["Sr", 0.2403, 0.0366, 0.9509], ["O", 0.3069, 0.5057, 0.8026], ["O", 0.1763, 0.8397, 0.5867], ["Sr", 0.5413, 0.2224, 0.8367], ["O", 0.8656, 0.6726, 0.9639], ["O", 0.676, 0.3718, 0.5883], ["Al", 0.8277, 0.5241, 0.6592], ["O", 0.7077, 0.8627, 0.59], ["O", 0.5669, 0.7361, 0.8445], ["Sr", 0.8827, 0.0721, 0.9397], ["O", 0.3369, 0.6305, 0.9614], ["O", 0.3174, 0.1341, 0.5868], ["O", 0.6845, 0.0413, 0.9094], ["O", 0.8364, 0.0979, 0.7794], ["Sr", 0.7591, 0.8585, 0.763], ["O", 0.4604, 0.0359, 0.9637], ["O", 0.9632, 0.2504, 0.8946], ["Sr", 0.6944, 0.5803, 0.7232], ["Sr", 0.128, 0.6934, 0.772], ["Sr", 0.5811, 0.9425, 0.8677], ["Sr", 0.2483, 0.4441, 0.6043], ["Sr", 0.8279, 0.5246, 0.884], ["O", 0.5964, 0.539, 0.7691], ["Sr", 0.0527, 0.2963, 0.6592], ["O", 0.0795, 0.2211, 0.8144], ["O", 0.1665, 0.3218, 0.9645], ["Sr", 0.169, 0.2082, 0.8871], ["Sr", 0.5626, 0.5647, 0.8147], ["Sr", 0.565, 0.2785, 0.6933], ["Sr", 0.8274, 0.3355, 0.6141], ["Al", 0.9753, 0.6015, 0.8282], ["O", 0.6175, 0.7363, 0.6463], ["O", 0.6293, 0.5314, 0.9015], ["O", 0.723, 0.3336, 0.7303], ["O", 0.8101, 0.5916, 0.8347], ["Al", 0.8547, 0.0286, 0.6014], ["O", 0.0186, 0.9998, 0.9633], ["O", 0.3187, 0.9843, 0.6324], ["Sr", 0.797, 0.9094, 0.6739], ["O", 0.872, 0.6234, 0.6883], ["O", 0.7939, 0.3456, 0.919], ["Sr", 0.2135, 0.8849, 0.8836]]}, "definitions": "The barrier for holes is the channel's valence edge less the insulator's, and that for electrons is the insulator's conduction edge less the channel's. By our own rule, the glass's valence edge passes over one filled level for every 20 anions, which in oxides usually puts it 0.2 to 0.7 eV under the highest, and with nitrogen can put it further. Its conduction edge passes over up to as many empty levels that are spread over fewer than ten atoms.", "run_times": ["r²SCAN and HSE06 on the channel's crystal (4 atoms): 11 s on 16 vCPUs (Intel Xeon).", "melt, quench and vibrations of the glass with PET-MAD, 6 runs (105 atoms): 1,555 to 2,218 s each on 4 vCPUs (AMD EPYC).", "r²SCAN relaxation of the glass in the DFT code, 6 runs (105 atoms): 125 to 516 s each on 16 vCPUs (AMD EPYC, Intel Xeon).", "levels of the glass in the DFT code, once with HSE06 and twice with dielectric-dependent PBE0, 6 runs (105 atoms): 268 to 539 s each on 16 vCPUs (AMD EPYC, Intel Xeon).", "melt and quench of the insulator on the channel with PET-MAD, 10 runs (282 atoms): 695 to 1,873 s each on 16 vCPUs (AMD EPYC, Intel Xeon).", "r²SCAN relaxation of the stack in the DFT code, 10 runs (372 atoms): 544 to 1,100 s each on 16 vCPUs (AMD EPYC, Intel Xeon)."]}